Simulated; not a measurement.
{"material": "amorphous SiO₂/largely crystalline HfO₂ with an oxide layer of 75% W and 25% Ce", "family": "dipole layers between amorphous silica and largely crystalline hafnia", "design": {"dopant": "W", "codopant": "Ce", "share": 25}, "added_cations_1e14_per_cm2": {"Ce": 1.81, "W": 5.44}, "method": "Learned potentials made this structure. NEP89 quenched the two films, and PET-MAD relaxed them, and then, with every mass set to 25 u, melted the middle of the stack at 5000 K, held it at 3200 K for 4.5 ps, cooled it to 1400 K in 9 ps and then to 100 K, and relaxed it. r²SCAN at 500 eV (PAW, Γ point, dipole correction) then relaxed it for up to 12 steps, towards 0.12 eV/Å. Atoms tagged 0 stayed where the potentials put them, and those tagged 2 moved as one body. The undoped stacks' and crystalline oxides' values were calculated beforehand in the DFT code, with the same PAW files. A threshold shift is the vacuum step of a blank, which is the same stack with a layer of HfO₂, less this stack's.", "check_against_measurements": "This method missed its check: for six elements, differences between mean shifts were 0.32 V off, where 0.25 was allowed and predicting no change gives 0.44. That supports a large change's direction, and not its size. The other quantities are unchecked. No measured shift was compared for Ce. No measured shift was compared for W.", "limits": "There is no silicon channel, gate metal or fixed charge, and the layer was put at the interface by hand. The potentials have no explicit long-range electrostatics. PET-MAD's energies favour large dipoles more than r²SCAN's do, so it probably exaggerates differences between layers. The slab's free faces can set its gap. The melt's height is fixed by an assumed volume for each oxide, which the added thickness mostly repeats.", "note": "This is one small glass. Its step scatters from glass to glass by 0.6 to 1.2 V, depending on the layer, so only the mean of many is a prediction. A state's shares are as the DFT code divides it among the atoms, and another division would give other shares.", "zero_of_the_shifts": "The blank only adds HfO₂ to HfO₂, which should shift nothing, yet its vacuum step lies 0.26 ± 0.05 V from that of the stack with no layer, for an unknown cause. So the zero of these shifts is unsure by about that much, and those from the blank were mostly more negative than the measured ones.", "threshold_shift_of_all_cells_V": {"mean": -0.38, "standard_error": 0.066, "cells": 123, "mean_from_the_stack_with_no_layer": -0.108}, "r2SCAN": {"vacuum_step_hafnia_less_silica_eV": -1.285, "slab_gap_eV": 1.438, "highest_filled_state_shares": {"O": 0.95, "Si": 0.0, "Hf": 0.04, "Ce": 0.0, "W": 0.01}, "lowest_empty_state_shares": {"O": 0.04, "Si": 0.0, "Hf": 0.0, "Ce": 0.95, "W": 0.0}, "threshold_shift_V": 0.319, "largest_force_left_eV_per_angstrom": 0.081, "dopants": {"Ce": {"effective_coordination_number": 4.35, "oxygen_bond_angstrom": 2.193, "share_of_its_oxygens_on_Si": 0.67, "share_of_its_oxygens_on_Hf": 0.22}, "W": {"effective_coordination_number": 4.4, "oxygen_bond_angstrom": 1.828, "share_of_its_oxygens_on_Si": 0.14, "share_of_its_oxygens_on_Hf": 0.68}}, "Si_O_Si_bridges": 43, "oxygens_on_one_Si": 10, "O_O_bonds": 0}, "HSE06_on_that_structure": {"vacuum_step_hafnia_less_silica_eV": -1.391, "slab_gap_eV": 2.834}, "structure_from_the_learned_potentials": {"cell_angstrom": [10.5, 10.5, 30.0], "elements": "O Si Si Si O O O Si O O O O O O O Si O O Si Si O O Si O O Si O O Si O Si O Si O Si O O O Si O O O O O Si Si O O O Si O O O O Si O O Si O O O O O Si O Si O Si Si Si O O O O Hf O O O Hf Hf O Hf O Hf Hf O O Hf O O O O Hf O O O O Hf Hf O O O Hf O O Hf O O O O Hf O Hf Hf O O Hf Hf Hf O O O O O O O O O Hf O O Hf Hf Hf Hf O O O O Hf O O O O O Ce W O W O W O O O W O W O O O Ce O O W O O O O O O O O O O", "tags": "000101011001010100111011011100010111100000010000100101010111101011000101121212111112222212121112122222221121222112121211212212111121221211222111111111111111111111111111111111", "positions_angstrom": [[7.743, 0.365, 5.493], [9.655, 6.299, 8.112], [7.18, 1.645, 6.368], [8.566, 6.861, 11.092], [1.966, 5.513, 5.695], [2.69, 3.903, 9.651], [10.245, 7.582, 7.327], [1.851, 9.326, 10.202], [0.468, 10.171, 10.368], [6.762, 8.245, 5.299], [7.498, 1.3, 7.946], [9.304, 1.631, 10.232], [8.402, 5.485, 7.462], [5.234, 0.218, 12.259], [0.429, 5.288, 8.034], [7.994, 0.997, 10.988], [3.124, 0.401, 6.72], [3.268, 7.054, 7.458], [1.825, 10.023, 14.088], [2.654, 3.077, 11.056], [7.003, 7.198, 10.861], [9.973, 4.476, 5.742], [5.417, 6.873, 11.054], [4.764, 8.181, 11.741], [5.882, 6.712, 7.286], [0.454, 8.214, 12.307], [8.497, 0.388, 12.437], [7.387, 10.285, 10.05], [1.796, 0.036, 7.59], [5.55, 1.588, 6.169], [4.544, 6.226, 8.044], [1.452, 7.974, 11.007], [3.195, 3.532, 8.136], [9.255, 6.626, 9.639], [8.495, 4.677, 13.42], [7.068, 6.5, 15.685], [8.662, 5.614, 12.107], [1.057, 1.199, 8.484], [6.973, 10.341, 8.495], [4.412, 6.795, 5.16], [4.245, 4.676, 7.662], [9.366, 8.758, 5.308], [4.045, 2.17, 8.245], [5.128, 5.62, 12.033], [7.913, 9.271, 5.888], [8.308, 4.665, 6.064], [7.144, 5.593, 5.261], [2.264, 9.379, 8.635], [3.481, 6.607, 14.526], [2.872, 6.86, 5.88], [5.365, 10.351, 8.137], [4.741, 6.549, 9.612], [7.734, 9.245, 7.537], [3.091, 10.03, 10.95], [6.051, 6.814, 5.674], [1.288, 2.144, 10.967], [7.751, 3.126, 6.038], [5.291, 1.82, 12.012], [1.394, 5.126, 15.121], [3.251, 9.507, 13.507], [8.369, 2.578, 17.671], [1.903, 3.441, 7.124], [9.412, 8.043, 11.837], [0.908, 4.65, 6.601], [2.457, 3.83, 12.497], [4.102, 9.583, 12.132], [0.64, 10.018, 6.619], [0.274, 8.526, 6.128], [4.538, 0.976, 7.287], [0.371, 1.232, 9.981], [1.712, 7.989, 5.49], [6.779, 2.039, 11.313], [9.046, 9.381, 15.13], [2.327, 5.653, 23.019], [10.259, 2.296, 20.718], [10.3, 2.158, 22.813], [8.544, 7.788, 17.656], [2.328, 9.154, 23.022], [4.783, 2.049, 20.729], [5.119, 5.665, 20.715], [1.018, 3.85, 21.237], [0.033, 5.597, 20.654], [4.095, 3.963, 19.951], [3.793, 9.152, 24.419], [6.458, 0.41, 23.318], [7.573, 2.161, 23.02], [5.045, 5.659, 22.835], [6.458, 7.408, 23.318], [8.501, 9.453, 20.046], [5.088, 0.406, 24.792], [2.212, 7.277, 16.862], [7.904, 3.91, 24.836], [10.367, 9.028, 20.645], [6.291, 3.89, 21.194], [1.089, 5.766, 19.046], [7.57, 9.159, 23.023], [0.677, 9.717, 12.951], [3.793, 2.152, 24.42], [9.05, 2.158, 24.4], [10.342, 7.408, 24.767], [7.902, 0.411, 24.835], [10.299, 5.657, 22.812], [3.792, 5.653, 24.417], [5.045, 9.158, 22.836], [3.675, 5.692, 18.126], [10.354, 9.023, 16.911], [2.645, 7.402, 24.836], [9.165, 7.116, 20.556], [2.645, 3.903, 24.835], [5.089, 7.404, 24.793], [1.214, 0.403, 23.3], [9.292, 1.61, 15.213], [2.331, 7.256, 18.897], [1.213, 3.903, 23.298], [0.68, 8.662, 18.772], [2.645, 0.402, 24.84], [7.443, 3.744, 19.24], [9.05, 5.657, 24.4], [2.47, 1.628, 16.528], [0.887, 0.393, 16.966], [10.344, 3.904, 24.768], [6.242, 7.489, 21.214], [10.341, 0.408, 24.768], [5.089, 3.906, 24.794], [3.783, 7.216, 20.437], [5.046, 2.16, 22.837], [6.203, 0.323, 21.119], [5.791, 3.971, 17.639], [4.708, 9.188, 20.691], [3.755, 0.127, 16.342], [2.328, 2.152, 23.022], [7.583, 7.588, 19.499], [1.213, 7.404, 23.298], [9.049, 9.157, 24.4], [7.334, 0.42, 19.199], [7.572, 5.658, 23.021], [1.138, 7.465, 21.157], [9.089, 0.109, 17.694], [7.903, 7.407, 24.834], [6.458, 3.908, 23.318], [10.298, 9.158, 22.813], [4.055, 2.251, 11.054], [0.566, 0.406, 21.08], [5.055, 2.656, 13.372], [6.634, 5.746, 19.383], [4.874, 4.68, 13.874], [4.065, 3.962, 17.884], [9.195, 5.178, 14.828], [1.836, 6.857, 15.118], [0.291, 2.237, 18.763], [8.619, 6.232, 16.368], [9.462, 3.4, 13.048], [6.954, 4.439, 13.782], [3.514, 3.534, 16.125], [8.411, 0.315, 14.306], [3.257, 2.267, 18.292], [9.924, 1.782, 17.257], [8.476, 5.052, 17.673], [6.081, 2.094, 19.257], [6.085, 9.066, 19.142], [0.809, 3.295, 13.979], [1.868, 1.126, 14.456], [6.291, 0.252, 17.401], [4.88, 9.607, 17.372], [3.638, 9.09, 18.705], [6.77, 0.431, 14.701], [0.698, 2.821, 16.278], [1.415, 9.014, 15.305], [9.132, 4.204, 20.252], [3.692, 0.413, 20.744], [8.424, 1.824, 20.16], [10.299, 7.152, 16.034], [5.257, 8.25, 16.433], [0.931, 7.164, 13.434]]}, "structure_after_r2SCAN": {"cell_angstrom": [10.5, 10.5, 30.0], "elements": "O Si Si Si O O O Si O O O O O O O Si O O Si Si O O Si O O Si O O Si O Si O Si O Si O O O Si O O O O O Si Si O O O Si O O O O Si O O Si O O O O O Si O Si O Si Si Si O O O O Hf O O O Hf Hf O Hf O Hf Hf O O Hf O O O O Hf O O O O Hf Hf O O O Hf O O Hf O O O O Hf O Hf Hf O O Hf Hf Hf O O O O O O O O O Hf O O Hf Hf Hf Hf O O O O Hf O O O O O Ce W O W O W O O O W O W O O O Ce O O W O O O O O O O O O O", "tags": "000101011001010100111011011100010111100000010000100101010111101011000101121212111112222212121112122222221121222112121211212212111121221211222111111111111111111111111111111111", "positions_angstrom": [[7.743, 0.365, 5.493], [9.655, 6.299, 8.112], [7.18, 1.645, 6.368], [8.656, 6.655, 11.102], [1.966, 5.513, 5.695], [2.733, 3.843, 9.677], [10.245, 7.582, 7.327], [1.875, 9.23, 10.191], [0.532, 10.122, 10.404], [6.762, 8.245, 5.299], [7.498, 1.3, 7.946], [9.361, 1.575, 10.196], [8.402, 5.485, 7.462], [5.337, 0.026, 12.161], [0.429, 5.288, 8.034], [8.09, 0.888, 10.959], [3.124, 0.401, 6.72], [3.268, 7.054, 7.458], [2.014, 9.715, 14.016], [2.769, 2.948, 11.034], [7.094, 6.966, 10.913], [9.973, 4.476, 5.742], [5.507, 6.654, 11.048], [4.898, 7.966, 11.737], [5.882, 6.712, 7.286], [0.57, 7.942, 12.259], [8.675, 0.146, 12.298], [7.431, 10.213, 10.022], [1.796, 0.036, 7.59], [5.55, 1.588, 6.169], [4.544, 6.226, 8.044], [1.444, 7.823, 10.87], [3.195, 3.532, 8.136], [9.313, 6.618, 9.634], [8.701, 4.291, 13.199], [7.365, 6.067, 15.422], [8.846, 5.287, 11.933], [1.057, 1.199, 8.484], [6.973, 10.341, 8.495], [4.412, 6.795, 5.16], [4.245, 4.676, 7.662], [9.366, 8.758, 5.308], [4.045, 2.17, 8.245], [5.242, 5.354, 11.965], [7.913, 9.271, 5.888], [8.308, 4.665, 6.064], [7.144, 5.593, 5.261], [2.264, 9.379, 8.635], [3.723, 6.321, 14.298], [2.872, 6.86, 5.88], [5.365, 10.351, 8.137], [4.787, 6.463, 9.611], [7.734, 9.245, 7.537], [3.163, 9.818, 10.953], [6.051, 6.814, 5.674], [1.392, 2.03, 10.99], [7.751, 3.126, 6.038], [5.378, 1.631, 11.974], [1.694, 4.763, 14.951], [3.44, 9.211, 13.466], [8.636, 2.169, 17.428], [1.903, 3.441, 7.124], [9.489, 7.774, 11.948], [0.908, 4.65, 6.601], [2.604, 3.655, 12.494], [4.231, 9.365, 12.075], [0.64, 10.018, 6.619], [0.274, 8.526, 6.128], [4.538, 0.976, 7.287], [0.426, 1.174, 9.993], [1.712, 7.989, 5.49], [6.88, 1.908, 11.342], [9.244, 8.982, 14.949], [2.693, 5.17, 22.745], [10.579, 1.814, 20.467], [10.666, 1.675, 22.539], [8.816, 7.366, 17.396], [2.694, 8.67, 22.748], [5.105, 1.569, 20.473], [5.446, 5.219, 20.456], [1.358, 3.367, 20.963], [0.37, 5.102, 20.376], [4.405, 3.508, 19.772], [4.16, 8.669, 24.146], [6.824, -0.074, 23.044], [7.939, 1.677, 22.746], [5.411, 5.175, 22.562], [6.824, 6.924, 23.044], [8.818, 8.989, 19.793], [5.454, -0.077, 24.518], [2.541, 6.827, 16.678], [8.27, 3.426, 24.562], [10.676, 8.559, 20.384], [6.638, 3.431, 20.927], [1.427, 5.292, 18.767], [7.936, 8.676, 22.749], [0.822, 9.431, 12.925], [4.159, 1.669, 24.146], [9.416, 1.674, 24.126], [10.709, 6.924, 24.493], [8.268, -0.073, 24.561], [10.665, 5.173, 22.539], [4.158, 5.169, 24.144], [5.411, 8.675, 22.563], [4.077, 5.317, 18.026], [10.595, 8.638, 16.709], [3.011, 6.919, 24.562], [9.513, 6.647, 20.279], [3.012, 3.419, 24.562], [5.455, 6.921, 24.519], [1.58, -0.081, 23.027], [9.591, 1.239, 15.001], [2.633, 6.824, 18.743], [1.58, 3.419, 23.024], [0.979, 8.226, 18.514], [3.011, -0.081, 24.567], [7.753, 3.295, 19.012], [9.416, 5.173, 24.126], [2.761, 1.257, 16.385], [1.148, 0.025, 16.768], [10.71, 3.421, 24.495], [6.599, 7.025, 20.95], [10.707, -0.076, 24.494], [5.455, 3.423, 24.52], [4.117, 6.78, 20.273], [5.412, 1.676, 22.563], [6.536, -0.152, 20.852], [6.075, 3.533, 17.406], [5.047, 8.72, 20.441], [4.005, -0.265, 16.177], [2.694, 1.668, 22.748], [7.908, 7.133, 19.265], [1.579, 6.92, 23.024], [9.415, 8.674, 24.126], [7.647, -0.032, 18.947], [7.938, 5.175, 22.747], [1.496, 6.996, 20.85], [9.355, -0.28, 17.476], [8.27, 6.924, 24.561], [6.824, 3.425, 23.045], [10.665, 8.674, 22.539], [4.163, 2.106, 11.001], [0.9, -0.067, 20.797], [5.115, 2.408, 13.36], [6.968, 5.291, 19.138], [5.112, 4.447, 13.855], [4.365, 3.562, 17.736], [9.509, 4.748, 14.571], [2.085, 6.506, 14.955], [0.608, 1.856, 18.516], [8.913, 5.829, 16.128], [9.626, 3.0, 12.806], [7.176, 4.063, 13.594], [3.726, 3.177, 16.012], [8.638, -0.051, 14.15], [3.597, 1.834, 18.131], [10.205, 1.398, 17.035], [8.787, 4.632, 17.408], [6.397, 1.637, 19.006], [6.396, 8.59, 18.86], [0.948, 2.983, 13.857], [2.094, 0.817, 14.335], [6.583, -0.205, 17.16], [5.168, 9.168, 17.125], [3.96, 8.605, 18.472], [7.01, 0.145, 14.565], [0.96, 2.48, 16.088], [1.652, 8.648, 15.206], [9.463, 3.735, 19.984], [4.023, -0.069, 20.504], [8.742, 1.361, 19.917], [10.59, 6.754, 15.819], [5.516, 7.863, 16.1], [1.164, 6.848, 13.281]]}, "run_times": ["melt and quench of 2 cells with the learned potential PET-MAD, 64 runs (174 atoms): 2,205 to 5,605 s each on 4 vCPUs (AMD EPYC, Intel Xeon).", "r²SCAN relaxation, 128 runs (174 atoms): 479 to 16,549 s each on 16 vCPUs (AMD EPYC, Intel Xeon).", "HSE06 single point, 4 runs (174 atoms): 662 to 1,140 s each on 16 vCPUs (AMD EPYC, Intel Xeon)."]}